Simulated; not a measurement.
{"formula": "CdS2O7", "space_group": "P2_1/c", "property": "phonon spectrum", "method": {"name": "harmonic phonons by finite displacements in r²SCAN", "program": "The DFT code for the forces and phonopy 4.13 for the interpolation, with our own scripts for the force constants and sums", "known_error": "In our tests of r²SCAN on insulators without moments, the highest optical frequency at Γ, without any longitudinal shift, was typically 1.3% from the measured one (91 crystals) and the entropy at 298 K 1.2% (62), with nine in ten within about 6 and 4%, but one soft polar mode was 30% too low."}, "notes": ["The force constants are from frozen waves at 8 distinct wavevectors, on a superlattice that is at least 10 Å across.", "The LO–TO splitting is from Born charges and ε∞ found by perturbation theory with r²SCAN.", "The optical frequencies at Γ are without the shift of the longitudinal modes.", "The sums over the modes are given whether or not the crystal survives to each temperature, and leave out anharmonicity and thermal expansion.", "An instability between the calculated wavevectors could be missed, as could a weak one to a uniform strain.", "The Debye temperature is that of a Debye spectrum with the same mean frequency, and can lie far from the usual one, which rests on the sound waves.", "Wavevectors q are in the reciprocal axes of the conventional cell.", "The remaining notes are on the crystal's structure and ground state.", "The gap in r²SCAN is typically 20 to 30% too narrow, by our tests."], "caution": "Some of these results are doubtful; see the notes after them.", "values": {"has_imaginary_modes": false, "highest_frequency_cm-1": 1341, "optical_frequencies_at_gamma_cm-1": [41, 44, 48, 48, 57, 58, 70, 72, 75, 79, 90, 90, 96, 96, 98, 98, 101, 108, 110, 115, 118, 118, 124, 127, 133, 142, 147, 149, 150, 151, 152, 165, 177, 186, 187, 189, 189, 211, 214, 216, 224, 230, 246, 248, 255, 327, 327, 329, 330, 331, 333, 334, 335, 356, 361, 363, 376, 437, 440, 441, 444, 495, 496, 497, 498, 526, 537, 540, 540, 544, 549, 550, 561, 574, 574, 576, 586, 586, 587, 590, 595, 656, 656, 658, 658, 732, 732, 746, 746, 756, 758, 788, 789, 1053, 1053, 1058, 1062, 1108, 1110, 1117, 1120, 1221, 1223, 1224, 1230, 1233, 1235, 1240, 1246, 1249, 1256, 1260, 1260, 1271, 1308, 1308, 1320], "highest_longitudinal_frequency_at_gamma_cm-1": 1341, "frequencies_at_zone_boundary_cm-1": {"q = (0, 1/2, 0)": [22, 22, 32, 32, 49, 49, 55, 55, 62, 62, 70, 70, 78, 78, 89, 89, 99, 99, 107, 107, 113, 113, 116, 116, 118, 118, 130, 130, 144, 144, 148, 148, 161, 161, 172, 172, 185, 185, 191, 191, 214, 214, 220, 220, 245, 245, 251, 251, 327, 327, 329, 329, 332, 332, 334, 334, 359, 359, 369, 369, 439, 439, 443, 443, 496, 496, 498, 498, 539, 539, 541, 541, 550, 550, 560, 560, 575, 575, 586, 586, 589, 589, 590, 590, 657, 657, 658, 658, 732, 732, 746, 746, 768, 768, 804, 804, 1055, 1055, 1063, 1063, 1110, 1110, 1118, 1118, 1221, 1221, 1227, 1227, 1234, 1234, 1243, 1243, 1256, 1256, 1258, 1258, 1307, 1307, 1321, 1321], "q = (0, 1/2, 1/2)": [32, 32, 45, 45, 49, 49, 53, 53, 70, 70, 82, 82, 83, 83, 89, 89, 94, 94, 102, 102, 106, 106, 115, 115, 127, 127, 139, 139, 145, 145, 153, 153, 165, 165, 167, 167, 168, 168, 178, 178, 203, 203, 225, 225, 254, 254, 255, 255, 326, 326, 332, 332, 333, 333, 335, 335, 361, 361, 366, 366, 437, 437, 445, 445, 496, 496, 497, 497, 532, 532, 541, 541, 543, 543, 561, 561, 575, 575, 580, 580, 590, 590, 595, 595, 655, 655, 658, 658, 738, 738, 743, 743, 753, 753, 808, 808, 1051, 1051, 1064, 1064, 1112, 1112, 1117, 1117, 1226, 1226, 1227, 1227, 1238, 1238, 1250, 1250, 1250, 1250, 1253, 1253, 1295, 1295, 1331, 1331], "q = (0, 0, 1/2)": [34, 34, 36, 36, 50, 50, 54, 54, 66, 66, 77, 77, 89, 89, 94, 94, 96, 96, 102, 102, 106, 106, 116, 116, 125, 125, 143, 143, 147, 147, 152, 152, 154, 154, 168, 168, 173, 173, 180, 180, 203, 203, 223, 223, 248, 248, 258, 258, 325, 325, 332, 332, 334, 334, 335, 335, 358, 358, 369, 369, 437, 437, 445, 445, 496, 496, 497, 497, 531, 531, 540, 540, 544, 544, 561, 561, 574, 574, 580, 580, 590, 590, 598, 598, 655, 655, 658, 658, 739, 739, 743, 743, 750, 750, 809, 809, 1051, 1051, 1064, 1064, 1112, 1112, 1117, 1117, 1223, 1223, 1231, 1231, 1237, 1237, 1246, 1246, 1252, 1252, 1257, 1257, 1295, 1295, 1331, 1331], "q = (1/2, 0, 1/2)": [45, 45, 46, 46, 55, 55, 68, 68, 76, 76, 81, 81, 86, 86, 96, 96, 99, 99, 107, 107, 115, 115, 120, 120, 128, 128, 130, 130, 140, 140, 147, 147, 161, 161, 166, 166, 185, 185, 189, 189, 207, 207, 216, 216, 232, 232, 253, 253, 327, 327, 330, 330, 332, 332, 335, 335, 359, 359, 373, 373, 437, 437, 443, 443, 496, 496, 498, 498, 530, 530, 540, 540, 545, 545, 553, 553, 572, 572, 576, 576, 591, 591, 592, 592, 657, 657, 658, 658, 739, 739, 740, 740, 749, 749, 763, 763, 1048, 1048, 1053, 1053, 1109, 1109, 1114, 1114, 1225, 1225, 1242, 1242, 1249, 1249, 1253, 1253, 1266, 1266, 1276, 1276, 1302, 1302, 1325, 1325], "q = (1/2, 1/2, 1/2)": [47, 47, 50, 50, 55, 55, 68, 68, 72, 72, 81, 81, 93, 93, 98, 98, 98, 98, 106, 106, 111, 111, 120, 120, 125, 125, 132, 132, 143, 143, 143, 143, 164, 164, 168, 168, 183, 183, 184, 184, 208, 208, 208, 208, 243, 243, 247, 247, 327, 327, 329, 329, 333, 333, 334, 334, 360, 360, 371, 371, 437, 437, 443, 443, 496, 496, 498, 498, 532, 532, 539, 539, 545, 545, 552, 552, 573, 573, 576, 576, 591, 591, 592, 592, 657, 657, 658, 658, 739, 739, 740, 740, 752, 752, 760, 760, 1050, 1050, 1051, 1051, 1110, 1110, 1113, 1113, 1228, 1228, 1236, 1236, 1252, 1252, 1255, 1255, 1266, 1266, 1271, 1271, 1308, 1308, 1321, 1321], "q = (1/2, 0, 0)": [48, 53, 55, 57, 62, 65, 67, 68, 74, 74, 78, 81, 87, 91, 94, 95, 95, 96, 100, 110, 110, 115, 124, 127, 129, 131, 131, 140, 142, 148, 149, 151, 152, 156, 162, 164, 174, 177, 184, 184, 200, 201, 211, 213, 242, 244, 256, 261, 327, 328, 330, 332, 332, 333, 337, 337, 360, 363, 363, 374, 433, 437, 443, 446, 494, 495, 497, 498, 528, 534, 539, 541, 542, 544, 545, 563, 571, 576, 577, 578, 587, 591, 593, 595, 656, 656, 657, 658, 733, 734, 739, 743, 751, 757, 758, 772, 1048, 1048, 1052, 1054, 1108, 1111, 1112, 1115, 1231, 1233, 1235, 1238, 1242, 1245, 1252, 1252, 1260, 1265, 1268, 1274, 1300, 1316, 1325, 1331], "q = (1/2, 1/2, 0)": [49, 49, 56, 56, 62, 62, 72, 72, 79, 79, 82, 82, 84, 84, 94, 94, 98, 98, 103, 103, 116, 116, 119, 119, 132, 132, 136, 136, 139, 139, 150, 150, 162, 162, 166, 166, 170, 170, 184, 184, 201, 201, 208, 208, 249, 249, 255, 255, 327, 327, 331, 331, 332, 332, 337, 337, 361, 361, 369, 369, 435, 435, 444, 444, 495, 495, 498, 498, 529, 529, 542, 542, 544, 544, 556, 556, 573, 573, 576, 576, 589, 589, 594, 594, 656, 656, 658, 658, 733, 733, 742, 742, 753, 753, 765, 765, 1050, 1050, 1051, 1051, 1110, 1110, 1114, 1114, 1232, 1232, 1238, 1238, 1245, 1245, 1249, 1249, 1264, 1264, 1266, 1266, 1315, 1315, 1324, 1324]}, "dispersion_cm-1": {"(ζ, 0, 0)": {"ζ = 0": [0, 0, 0, 41, 44, 48, 48, 57, 58, 70, 72, 75, 79, 90, 92, 96, 96, "…", 1271, 1301, 1308, 1308, 1341], "ζ = 1/4*": [24, 34, 45, 49, 55, 61, 61, 64, 66, 73, 76, 79, 85, 91, 93, 93, "…", 1267, 1302, 1309, 1313, 1334], "ζ = 1/2": [48, 53, 55, 57, 62, 65, 67, 68, 74, 74, 78, 81, 87, 91, 94, "…", 1274, 1300, 1316, 1325, 1331]}, "(0, ζ, 0)": {"ζ = 0": [0, 0, 0, 41, 44, 48, 48, 58, 60, 70, 72, 75, 79, 90, 90, 96, 97, "…", 1260, 1306, 1308, 1320, 1322], "ζ = 1/4*": [11, 18, 23, 33, 46, 49, 53, 57, 62, 65, 69, 74, 77, 85, 90, "…", 1259, 1306, 1308, 1320, 1322], "ζ = 1/2": [22, 22, 32, 32, 49, 49, 55, 55, 62, 62, 70, 70, 79, 79, 89, 89, 99, 99, 107, 107, 113, 113, 116, 116, 118, 118, 130, 130, 144, 144, "…", 1243, 1243, 1256, 1256, 1258, 1258, 1307, 1307, 1321, 1321]}, "(0, 0, ζ)": {"ζ = 0": [0, 0, 0, 41, 44, 48, 48, 57, 58, 70, 74, 75, 79, 90, 90, 96, 96, "…", 1271, 1284, 1308, 1308, 1339], "ζ = 1/4*": [18, 21, 32, 42, 45, 46, 54, 55, 57, 72, 78, 80, 82, 88, 93, "…", 1265, 1289, 1300, 1320, 1337], "ζ = 1/2": [34, 34, 36, 36, 50, 50, 54, 54, 66, 66, 77, 77, 89, 89, 94, 94, 96, 96, 102, 102, 106, 106, 116, 116, 125, 125, 143, 143, 147, 147, "…", 1246, 1246, 1252, 1252, 1257, 1257, 1295, 1295, 1331, 1331]}}, "density_of_states": {"bin_width_cm-1": 100, "percent_of_modes": [15, 19, 6, 10, 7, 13, 3, 6, 0, 0, 3, 3, 10, 3]}, "mean_frequency_cm-1": 505, "mean_frequency_by_element_cm-1": {"Cd": 118, "S": 673, "O": 513}, "debye_temperature_of_the_mean_frequency_K": 970, "widest_gap_cm-1": 217, "branch_groups": [{"branches": 48, "range_cm-1": [0, 261], "kinetic_energy_percent": {"O": 62, "Cd": 24, "S": 14}}, {"branches": 8, "range_cm-1": [325, 337], "kinetic_energy_percent": {"O": 87, "S": 12}}, {"branches": 4, "range_cm-1": [356, 376], "kinetic_energy_percent": {"O": 88}}, {"branches": 4, "range_cm-1": [433, 446], "kinetic_energy_percent": {"O": 99}}, {"branches": 4, "range_cm-1": [494, 499], "kinetic_energy_percent": {"O": 92}}, {"branches": 8, "range_cm-1": [526, 563], "kinetic_energy_percent": {"O": 66, "S": 33}}, {"branches": 8, "range_cm-1": [571, 600], "kinetic_energy_percent": {"O": 77, "S": 23}}, {"branches": 4, "range_cm-1": [654, 659], "kinetic_energy_percent": {"O": 73, "S": 27}}, {"branches": 8, "range_cm-1": [732, 831], "kinetic_energy_percent": {"O": 72, "S": 28}}, {"branches": 4, "range_cm-1": [1048, 1066], "kinetic_energy_percent": {"O": 96}}, {"branches": 4, "range_cm-1": [1108, 1120], "kinetic_energy_percent": {"O": 84, "S": 16}}, {"branches": 16, "range_cm-1": [1221, 1341], "kinetic_energy_percent": {"O": 56, "S": 44}}], "zero_point_energy_meV_per_atom": 94.0, "vibrational_free_energy_meV_per_atom": {"50 K": 94, "100 K": 91, "200 K": 80, "298 K": 63, "600 K": -20, "1000 K": -181}, "vibrational_entropy_J_per_K_mol_atoms": {"50 K": 2.5, "100 K": 6.7, "200 K": 13.9, "298 K": 19.6, "600 K": 32.8, "1000 K": 44.2}, "isochoric_heat_capacity_J_per_K_mol_atoms": {"50 K": 4.2, "100 K": 8.0, "200 K": 12.8, "298 K": 16.1, "600 K": 21.2, "1000 K": 23.3}, "isochoric_specific_heat_at_298_K_J_per_g_K": 0.557, "mean_on_site_force_constant_N_per_m": {"Cd": 136, "S": 1242, "O": 387}, "rms_displacement_along_one_axis_at_298_K_Å": null, "rms_displacement_along_one_axis_at_0_K_Å": null, "rms_displacement_by_axis_at_298_K_Å": null}, "structure": {"cell": {"a": 5.201, "b": 13.012, "c": 9.682, "beta": 121.1}, "sites": [["Cd", "4e", 0.1337, 0.1534, 0.3299], ["S", "4e", 0.2774, 0.6825, 0.5877], ["S", "4e", 0.3654, 0.0228, 0.6914], ["O", "4e", 0.0055, 0.6726, 0.432], ["O", "4e", 0.1824, 0.5129, 0.2547], ["O", "4e", 0.2367, 0.1099, 0.5832], ["O", "4e", 0.238, 0.7412, 0.7028], ["O", "4e", 0.3254, 0.5636, 0.6516], ["O", "4e", 0.4555, 0.209, 0.9158], ["O", "4e", 0.4718, 0.5583, 0.1313]], "relaxed_in": "r²SCAN", "starting_structure": "a calculated one from the Materials Project"}, "ground_state": {"method": "r²SCAN", "program": "dft", "energy_above_hull_meV_per_atom": 0, "magnetic_order": "none"}, "notes_on_the_results": {"notes": ["No mode is imaginary at the wavevectors that were calculated. Between them the interpolation dips to 16i cm⁻¹ in a few modes, which is probably its own error. Calculated directly at q = (1/5, 1/5, −1/5), where it gave 15i, the lowest mode is 24 cm⁻¹.", "The zone's boundary is listed only where a wave doubles the cell. The softest mode there has 39% of its kinetic energy on Cd, 39% on O and 21% on S, and moves the atoms mostly along c.", "The displacements are unsettled and may be far off, and the sums at 50 to 200 K are less sure than the rest, since they rest on the longest waves, which the interpolation makes too soft.", "The dispersion's lines are in the reciprocal axes of the conventional cell, and run from Γ up to the wave that doubles the primitive cell. A point with * is interpolated, which is least sure for the lowest branches, and can make a real mode imaginary. At ζ = 0 the longitudinal modes have their shift for that direction. Here the interpolation may well make the lowest modes too soft. Only the lowest and the highest modes are listed, and … stands for the rest."]}, "run_times": {"this_property": ["r²SCAN single point, 332 runs: from 11 s (40 atoms, 32 k-points) to 5.3 min (200 atoms, 6 k-points) on 16 vCPUs, summing to 4.6 h.", "r²SCAN DFPT permittivity and Born charges with their ground state (40 atoms, 24 k-points, further k-points of its own for the field's response): 40 s on 16 vCPUs (Intel Xeon).", "phonopy, phonon spectrum and thermal properties from given force constants (40 atoms): 16 s on 4 vCPUs (AMD EPYC).", "phonopy, phonon density of states from given force constants (40 atoms): 5 s on 4 vCPUs (AMD EPYC).", "phonopy, phonon dispersion from given force constants (40 atoms): 3 s on 4 vCPUs (AMD EPYC).", "Together these used 74 vCPU-hours."]}}